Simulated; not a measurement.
{"formula": "Rb3NaW2O8", "space_group": "P-3m1", "property": "electronic permittivity and Born charges", "method": {"name": "HSE06 perturbation theory, with the ions held, on the structure from r²SCAN", "program": "dft", "known_error": "In our tests of HSE06 on 19 crystals without moments, the electronic permittivity was typically 2% from the measured one, and at worst 35% too low."}, "notes": ["The indices and the reflectance, at normal incidence, hold well below the gap and above the vibrations, and the polarisability is by Clausius and Mossotti's relation. A single permittivity is a mean over directions, and the single index and the reflectance follow from the mean electronic permittivity. The principal indices are listed lowest first, and the birefringence is their spread.", "Tensors have x along a and y in the plane of a and b, and a Born tensor is that of the atom at its site's listed position, with a row for each direction of the field. An element's sites are numbered in the structure's order.", "The structure's stability wasn't tested in HSE06.", "The values leave out spin–orbit coupling.", "The remaining notes are on the crystal's structure and ground state.", "In a wide-gap oxide of Ti, V, Nb, Ta, Mo or W, the gap in r²SCAN is typically 0 to 15% below the measured edge of absorption, by our tests."], "structure": {"cell": {"a": 6.148, "c": 7.902}, "sites": [["Rb", "1a", 0, 0, 0], ["Rb", "2d", "1/3", "2/3", 0.3422], ["Na", "1b", 0, 0, 0.5], ["W", "2d", "1/3", "2/3", 0.7778], ["O", "2d", "1/3", "2/3", 0.0018], ["O", "6i", 0.1771, 0.8229, 0.6958]], "relaxed_in": "r²SCAN", "starting_structure": "a calculated one from the Materials Project"}, "values": {"electronic_permittivity": 2.55, "refractive_index": 1.6, "principal_refractive_indices": [1.586, 1.586, 1.619], "birefringence": 0.033, "reflectance_below_the_gap": 0.053, "electronic_polarisability_Å3_per_formula_unit": 21.0, "electronic_permittivity_tensor": [[2.52, 0, 0], [0, 2.52, 0], [0, 0, 2.62]], "born_charges_e": [{"site": "Rb1", "mean": 1.24, "tensor": [[1.32, 0, 0], [0, 1.32, 0], [0, 0, 1.1]]}, {"site": "Rb2", "mean": 1.25, "tensor": [[1.17, 0, 0], [0, 1.17, 0], [0, 0, 1.42]]}, {"site": "Na", "mean": 1.39, "tensor": [[1.4, 0, 0], [0, 1.4, 0], [0, 0, 1.38]]}, {"site": "W", "mean": 3.34, "tensor": [[3.22, 0, 0], [0, 3.22, 0], [0, 0, 3.59]]}, {"site": "O1", "mean": -1.45, "tensor": [[-0.77, 0, 0], [0, -0.77, 0], [0, 0, -2.8]]}, {"site": "O2", "mean": -1.49, "tensor": [[-2.0, 0.59, -0.47], [0.59, -1.32, 0.27], [-0.48, 0.28, -1.15]]}]}, "ground_state": {"method": "r²SCAN", "program": "dft", "energy_above_hull_meV_per_atom": 1, "magnetic_order": "none"}, "run_times": {"this_property": ["HSE06 single point (14 atoms, 18 k-points): 11 s on 16 vCPUs (AMD EPYC).", "HSE06 DFPT permittivity and Born charges with their ground state (14 atoms, 18 k-points, further k-points of its own for the field's response): 43 s on 16 vCPUs (AMD EPYC).", "Together these used 14 vCPU-minutes."]}}